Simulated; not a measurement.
{"formula": "BaPtAs2", "space_group": "Cmcm", "property": "electron–phonon coupling and superconductivity", "method": {"name": "An attempt at harmonic phonons and their coupling to the electrons by linear response in r²SCAN, without spin–orbit coupling, and then at the isotropic Eliashberg equations, with an assumed μ* of 0.13, the conventional value (arXiv:cond-mat/9604124), which we take at the phonons' root mean square energy", "program": "dft", "known_error": "In our tests, several metals that have been made had an imaginary phonon in PBEsol, and of the 48 that didn't, three had one in r²SCAN."}, "notes": ["The DFT code relaxed the crystal again in r²SCAN, where its volume is the same. Linear response gave its harmonic phonons and their coupling to the electrons, on a mesh that stands for a supercell 14 Å wide. The electrons' smearing of 0.4 eV, with which the phonons were calculated, can hide a weak charge-density wave. For the sums over the Fermi surface, the phonons and their coupling were interpolated onto a much denser mesh.", "Spin–orbit coupling is left out, which may matter with Pt."], "caution": "Some of these results are doubtful; see the notes after them.", "values": {"electron_phonon_coupling_lambda": null, "superconducting_temperature_K": null}, "structure": {"cell": {"a": 4.708, "b": 17.192, "c": 4.647}, "sites": [["Ba", "4c", 0, 0.1049, 0.25], ["Pt", "4c", 0, 0.3114, 0.25], ["As", "4c", 0, 0.4612, 0.25], ["As", "4c", 0, 0.7495, 0.25]], "relaxed_in": "r²SCAN", "starting_structure": "a calculated one from the Materials Project"}, "ground_state": {"method": "r²SCAN", "program": "dft", "energy_above_hull_meV_per_atom": 27, "magnetic_order": "none"}, "notes_on_the_results": {"notes": ["No value is given. Its phonons are real at the calculated wavevectors but come out imaginary between them, as they do in a crystal that is nearly unstable, or on a mesh that is too coarse. One such is 0.8i meV, which may be a real instability or the interpolation's fault. There were 3 runs, in which the phonons' mesh, the k-points and the Fermi surface's mesh stood for supercells of the following widths. At 11, 33 and 89 Å, some phonons came out imaginary between the calculated wavevectors. At 14, 28 and 112 Å, some phonons came out imaginary between the calculated wavevectors, and λ was 0.54. At 17, 34 and 103 Å, some phonons came out imaginary between the calculated wavevectors. No larger mesh was tried, by our limits on a calculation's memory and time. The last run that gave numbers is the one at 14, 28 and 112 Å.", "The run's numbers follow all the same. They may be far off.", "Coupling: λ = 0.54, with 0.31 states per eV per atom at r²SCAN's Fermi level. The phonons that couple have a logarithmic mean of 11.4 meV and a root mean square of 13.8 meV, so λ⟨ω²⟩ = 102 meV². That product goes inversely as the mass of the atoms that move, so it weighs light atoms most, and compares the strength of scattering only between crystals of like masses. The highest phonon is 27.1 meV.", "Phonons under 11.6 meV give half of λ. By wavevector, the 37% of the zone that couples most strongly gives half. The three lowest of the 24 branches give 18%. By the atoms that move, Ba gives 0.14, Pt gives 0.15 and As gives 0.26.", "Transition: the isotropic Eliashberg equations give 1.2 K with an assumed repulsion of μ* = 0.13 at the phonons' root mean square energy, 2.0 K with 0.10 and 0.70 K with 0.16. McMillan's formula gives 1.4 K, and Allen and Dynes's 1.4 K.", "The anisotropic equations, which let the gap vary over the Fermi surface as it can in a clean crystal, and follow the density of states away from the Fermi level, give 1.6 K. At a quarter of that temperature, the middle 90% of the states at the Fermi level have gaps of 0.13 to 0.33 meV, a spread of 91% of their mean.", "The coupling makes the electrons 1 + λ = 1.54 times as heavy, and with that their heat capacity over the temperature is γ = 4.49 mJ/(mol K²) per formula unit. The bands alone give a plasma energy of E = 3.9 eV and a Fermi speed of v = 0.67 × 10⁶ m/s, in the mean over directions. Without defects, the London penetration depth is then ħc√(1 + λ)/E = 62 nm. Mitrović's fit gives a superconducting gap of Δ = 0.19 meV for the isotropic transition, and so a coherence length of ħv/(πΔ(1 + λ)) = 479 nm.", "With an eighth of the points on the mesh for the Fermi surface, λ comes out 1% lower, and the transition within 0.1 K. The full mesh's density of states is within 3% of the converged one. These numbers are from the run at 14, 28 and 112 Å. At q = (0, 1, 0), q = (0, 1, 0.5), q = (0.5, 0.5, 0) and q = (0.5, 0.5, 0.5) in the reciprocal axes of the cell that is given, where a distortion would double the primitive cell, the phonons are merely interpolated, so an instability there could be missed. The usual correction of the interpolated phonons, from a finer mesh of k-points, couldn't be had, so they are interpolated plainly, which can put λ a fifth or more off."]}, "run_times": {"this_property": ["r²SCAN single point, 2 runs (8 atoms): 9 s (48 k-points) and 52 s (512 k-points) on 4 vCPUs (Intel Xeon).", "r²SCAN relaxation (8 atoms, 224 k-points, 2 steps): 5 s on 16 vCPUs (AMD EPYC).", "r²SCAN DFPT electron–phonon coupling with its ground state, Boltzmann resistivity and Eliashberg equations, completed despite an imaginary phonon, 2 runs (8 atoms): 13 min (243 k-points, 9-point q-mesh, 4,608-point fine k- and q-mesh) and 30 min (160 k-points, 20-point q-mesh, 4,320-point fine k- and q-mesh) on 60 vCPUs (AMD EPYC).", "r²SCAN DFPT electron–phonon coupling with its ground state, Boltzmann resistivity and Eliashberg equations (8 atoms, 120 k-points, 15-point q-mesh, 7,680-point fine k- and q-mesh): 9.7 min on 60 vCPUs (AMD EPYC).", "Together these used 53 vCPU-hours."]}}